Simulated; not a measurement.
{"material": "amorphous Sb₅Se₉₅", "nominal_atomic_percent": {"Sb": 5.0, "Se": 95.0}, "how_its_cells_were_made": "A learned potential (a NEP) cooled 6 melts of about 99 atoms (starting temperature 1200 K) at 0.7 K/ps, under 0.3 GPa, and another, PET-MAD, annealed them. VASP, in r²SCAN+rVV10 without spin, then relaxed each glass's atoms and volume at 0 K. The melts were cooled under a load, which was chosen to bring six trial glasses near their measured densities. So fast a quench leaves more disorder than a real glass has, and the composition may really crystallise or unmix.", "cell": "Number 1 of 6. One cell's values scatter about the glass's.", "atoms_in_the_cell": {"Sb": 4, "Se": 93}, "structure": {"method": "A learned potential's quench, last relaxed in r²SCAN+rVV10 by our DFT code.", "cubic_cell_side_angstrom": 14.496, "positions_angstrom": {"Sb": [[2.7, 13.21, 6.78], [11.27, 3.46, 1.93], [7.41, 7.05, 7.3], [14.41, 5.08, 1.09]], "Se": [[11.0, 8.31, 0.5], [3.17, 5.21, 7.37], [12.18, 8.32, 10.21], [2.18, 2.42, 4.82], [14.43, 8.54, 7.0], [7.78, 4.19, 4.11], [13.37, 8.63, 0.71], [5.02, 6.48, 1.23], [3.44, 11.79, 2.93], [1.58, 8.33, 9.79], [9.53, 14.06, 4.66], [1.86, 0.33, 8.67], [1.43, 11.13, 14.05], [11.86, 13.66, 1.22], [11.03, 5.88, 12.81], [0.64, 9.77, 3.82], [5.75, 1.52, 12.29], [5.9, 2.62, 8.64], [8.31, 13.95, 1.09], [9.81, 14.03, 9.68], [14.35, 7.05, 13.84], [0.1, 3.55, 9.68], [1.78, 5.77, 2.92], [11.14, 2.69, 10.7], [3.94, 8.93, 7.51], [6.36, 11.21, 5.12], [2.88, 9.72, 11.14], [0.09, 0.13, 14.44], [1.0, 5.0, 6.5], [11.82, 12.83, 9.47], [9.9, 8.46, 4.04], [14.48, 11.89, 4.62], [8.95, 10.07, 11.65], [8.38, 5.63, 2.33], [10.56, 5.36, 5.76], [12.75, 1.81, 3.28], [6.1, 12.37, 11.76], [4.09, 10.54, 4.83], [9.6, 8.18, 8.23], [5.17, 6.77, 13.41], [9.25, 10.5, 8.19], [11.84, 6.01, 10.6], [8.68, 5.65, 12.79], [5.86, 14.41, 10.61], [13.34, 1.9, 10.82], [5.9, 8.99, 13.22], [14.08, 6.39, 7.81], [12.28, 3.9, 6.32], [4.33, 0.59, 2.46], [2.96, 7.46, 1.87], [14.2, 8.88, 11.24], [12.83, 11.38, 12.82], [13.06, 13.26, 11.42], [4.67, 10.52, 1.28], [5.75, 0.39, 6.0], [2.43, 4.04, 14.47], [4.03, 12.11, 8.75], [3.72, 11.68, 13.98], [2.59, 4.07, 12.2], [4.08, 7.0, 6.14], [7.84, 7.77, 3.12], [7.77, 0.19, 3.26], [8.4, 3.55, 13.86], [9.11, 4.84, 7.6], [6.28, 6.31, 9.49], [5.5, 3.85, 3.64], [8.13, 1.78, 12.37], [9.58, 11.65, 4.61], [8.23, 9.06, 13.66], [2.39, 0.66, 13.76], [11.15, 11.84, 14.39], [0.74, 12.73, 1.15], [2.35, 11.91, 10.46], [11.59, 1.87, 5.34], [5.97, 9.08, 8.68], [2.18, 1.58, 2.65], [0.52, 11.78, 6.9], [0.48, 5.02, 11.43], [10.78, 11.26, 6.58], [8.45, 12.28, 12.17], [0.6, 0.68, 5.4], [14.36, 1.03, 7.55], [13.47, 8.46, 4.81], [6.4, 12.72, 6.9], [10.68, 9.85, 2.27], [12.49, 5.62, 2.72], [5.51, 2.48, 1.72], [10.24, 1.66, 8.79], [2.27, 1.46, 11.67], [7.17, 4.09, 9.9], [7.28, 1.98, 6.74], [13.03, 3.15, 0.03], [10.2, 0.61, 0.34]]}}, "density": {"method": "The volume that VASP's r²SCAN+rVV10 gave after the learned potential's quench.", "known_error": "It was about 4% under the measured density in 32 chalcogenide glasses and films.", "g_per_cm3": 4.27}, "thermal_conductivity": {"method": "Calculated by the harmonic theory of Allen and Feldman, in r²SCAN+rVV10 without spin, by our plane-wave PAW DFT code. That relaxed the cell's atoms again at its volume, to 0.003 eV/Å, and found its force constants by perturbation theory, at 300 eV and Γ. They were interpolated to 4×4×4 wavevectors. The long-ranged forces of the Born charges are left out in this cell, where the filled and empty levels at that k-point, which may be a defect's, lie within 0.5 eV, and the levels there are smeared by 0.05 eV. A mode's diffusivity sums its couplings to the others by the heat flux, and we gave that sum's delta function a Gaussian's standard deviation of 0.35 meV, which is four spacings of the lower half of the modes. The modes have Bose–Einstein statistics, and the structure is frozen at every temperature. Anharmonicity, the long free paths of sound waves, any electrons' heat and a film's interfaces are left out.", "known_error": "It usually reads low, and it failed its check on changes. For about 35 chalcogenide glasses and films at room temperature, it gave a median of about 0.75 of the measured value, and 0.6 to 1.15 for eight in ten. Most bulk selenides read about 0.7, as did Ge₂Sb₂Te₅, the best-measured film, while one laboratory's films and two Te-rich glasses mostly read high. It followed the changes among bulk Ge–Ga–Se glasses, but among like tellurides it did worse than assuming none. Other temperatures are unchecked, and many such glasses soften or crystallise below 600 K.", "at_300_k_w_per_m_k": 0.136, "along_x_y_and_z_at_300_k_w_per_m_k": [0.133, 0.161, 0.113], "by_temperature_w_per_m_k": {"100 K": 0.125, "150 K": 0.131, "200 K": 0.134, "250 K": 0.135, "300 K": 0.136, "400 K": 0.136, "500 K": 0.137, "600 K": 0.137}}, "run_times": ["r²SCAN+rVV10 relaxation, perturbation theory and Allen–Feldman sums in our DFT code (97 atoms): 1,214 s on 16 vCPUs (AMD EPYC)."]}